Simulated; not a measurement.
{"formula": "CrPt", "space_group": "P4/mmm", "property": "plasma frequency and Fermi velocity", "method": {"name": "r²SCAN", "program": "The DFT code and BoltzTraP2 26.3.1", "known_error": "In our tests on 28 metals, its plasma frequencies missed the measured ones by 13% in the median and were mostly too high, most of all in the magnets Fe and FeSn, at 1.7 and 2.6 times the measured."}, "notes": ["BoltzTraP2 interpolated the bands from 320 irreducible k-points. The sums over the Fermi surface are at 300 K, without spin–orbit coupling. The plasma frequency is Drude's, unscreened. All electrons are taken to have one mean free path λ, which isn't calculated. Correlations that make electrons heavier are left out.", "These are the figures of the magnetic order that is given, and can change much with that order.", "The remaining notes are on the crystal's structure and ground state.", "r²SCAN can give a metal moments that are too large, or that the real one lacks, and can choose the wrong order.", "r²SCAN's large moments on Cr made several metals' volumes over 5% too large in our tests."], "caution": "The crystal's structure or ground state is in some doubt; see the notes after the results.", "structure": {"cell": {"a": 2.739, "c": 3.808}, "sites": [["Cr", "1a", 0, 0, 0], ["Pt", "1d", 0.5, 0.5, 0.5]], "relaxed_in": "r²SCAN", "starting_structure": "a calculated one from the Materials Project"}, "values": {"plasma_frequency_eV": 4.87, "rms_fermi_velocity_1e5_m_per_s": 4.87, "resistivity_times_mean_free_path_1e-16_ohm_m2": 10.6, "lowest_plasma_frequency_eV": 4.8, "highest_plasma_frequency_eV": 5.02, "resistivity_times_mean_free_path_along_best_axis_1e-16_ohm_m2": 10.1, "resistivity_times_mean_free_path_along_worst_axis_1e-16_ohm_m2": 10.8}, "ground_state": {"method": "r²SCAN", "program": "dft", "energy_above_hull_meV_per_atom": 0, "magnetic_order": "antiferromagnetic"}, "notes_on_the_results": {"notes": ["The plasma frequency is 4.80 eV in the ab plane and 5.02 along c, with a root mean square of 4.87. On their own k-mesh, these sums have 0.55 states per eV and atom at the Fermi level.", "The resistivity times λ is 10.8 × 10⁻¹⁶ Ω m² in the ab plane and 10.1 along c, with a harmonic mean of 10.6.", "The remaining notes are on the crystal's structure and ground state.", "Learned potentials relaxed some other structures of this formula and put them higher, and DFT didn't calculate them, so one may still be lower."]}, "run_times": {"this_property": ["r²SCAN single point with band energies (4 atoms, 3,456 k-points, bands at 135 k-points, spin-polarised): 24 s on 4 vCPUs (AMD EPYC).", "r²SCAN single point with band energies, 2 runs (4 atoms, 3,456 k-points, bands at 320 k-points, spin-polarised): 11 s each on 16 vCPUs (AMD EPYC).", "BoltzTraP2, band interpolation and Boltzmann transport, 2 runs (4 atoms, 10 bands): 15 s (135 irreducible k-points) and 20 s (320 irreducible k-points) on 4 vCPUs (AMD EPYC).", "Together these used 9.8 vCPU-minutes."]}}